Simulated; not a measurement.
{"formula": "Cu3VTe3S", "space_group": "R3m", "property": "self-trapping of a carrier as a small polaron", "of": {"carrier": "hole"}, "method": {"name": "r²SCAN supercell at one k-point, searched from several distortions in PBEsol, with the carrier's self-interaction avoided by taking its energy from an orbital of the distorted, neutral cell and its forces from a run with a twentieth of it", "program": "VASP 6.6.1, with our DFT code for the permittivities", "known_error": "In 34 cases in oxides and halides, of which only three were free holes, it agreed with measurement on whether a carrier traps itself."}, "notes": ["A starting distortion around a single atom was calculated for Cu, Te and S, and for no other element.", "The values leave out spin–orbit coupling.", "The remaining notes are on the crystal's structure and ground state.", "r²SCAN puts Cu's and Ag's filled d levels too high, so such a compound's gap is typically 0.6 to 1.1 eV too narrow, and can close."], "values": {"trapping_energy_eV": 0.0}, "structure": {"cell": {"a": 8.055, "c": 10.308}, "sites": [["Cu", "9b", 0.1599, 0.8401, 0], ["V", "3a", 0, 0, 0.1677], ["Te", "9b", 0.1727, 0.8273, 0.2496], ["S", "3a", 0, 0, 0.9538]], "relaxed_in": "r²SCAN", "starting_structure": "a calculated one, made by putting other elements into a structure from the Materials Project or the Crystallography Open Database and relaxing it with the learned potential PET-OMat"}, "ground_state": {"method": "r²SCAN", "program": "our DFT code", "energy_above_hull_meV_per_atom": 3, "magnetic_order": "none"}, "notes_on_the_results": {"notes": ["The supercell has 48 atoms, and its images lie 9.9 Å apart. In that cell, at one mean-value k-point, away from Γ, VASP relaxed six starting distortions with PBEsol, in which none bound the hole, and then the likeliest of them with r²SCAN. In r²SCAN, at that k-point, the undistorted cell's highest filled orbital is 50% on Cu, 39% on Te and 9% on S, counting only what lies within spheres about the atoms.", "No self-trapped hole was found. From the likeliest starting structure it spread too far to count as localised in both functionals, even when the forces that it exerts on the atoms were artificially increased. So the trapping energy is given as 0. A large polaron, wider than the cell, isn't ruled out."]}, "run_times": {"this_property": ["Our DFT code, r²SCAN DFPT Γ-point phonons, permittivity and Born charges with their ground state (8 atoms, 112 k-points, 250-point k-mesh for the density and further k-points of its own for the field's response): 66 s on 16 vCPUs (AMD EPYC)."]}}